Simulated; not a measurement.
{"formula": "Ga3AlAs4", "space_group": "P-43m", "property": "a dopant's or impurity's charge states, levels and formation energy", "of": {"defect": "Co on Ga's site"}, "series": ["Guests on Ga's site in Ga3AlAs4 (P-43m)", "Co on Ga's site in different crystals"], "results": {"r²SCAN": {"method": {"name": "r²SCAN supercell at one k-point, searched from several starting structures in PBEsol, corrected for its size, and set against HSE06's band edges", "program": "VASP 6.6.1 for the supercells and the alignment of the band edges, and our DFT code for the host's permittivities, gap in HSE06 and competing phases, with our own scripts for the search, the relaxations and the size correction", "known_error": "As it's run here, against 45 measured levels of 3d metals on a site (19 in Si or Ge), this method was 0.21 eV off on average, or 17% of the gap (101% at worst), and mostly too high, where guessing mid-gap is 24% off. Any that it didn't find in the gap (8) count as at its edge. That missed our pass mark, since it often mistook the change from one guest to another. As it's run here, 30 levels of 3d metals were 0.19 eV from measured ones on average, or 22% of their mean depth, and mostly too high. Any that it didn't find in the gap (1) count as at its edge. The tests of the method as it's run here weren't blind: the calculation, and our rules for which values count, were refined after results on those cases had been seen, though nothing was fitted to them. With earlier builds and no larger supercell, a blind test passed our mark on 28 levels of Ti to Cu, nearly all in tetrahedral semiconductors, whose depths were 0.18 eV from measured ones on average (21% of the mean depth), though both in gaps of over 3.5 eV were 0.8 eV too high. Formation energies were checked only for 8 interstitial 3d metals in Si, and were 0.43 eV (16%) from measured ones on average, and mostly too low.", "formation_energies": "They are VASP's, all lowered by 0.01 eV, which is our DFT code's difference from it on single points at a charge of −1, each with its own elements. That is because VASP's PAW files here are lighter."}, "values": {"host_band_gap_in_HSE06_eV": 1.67, "stable_charges": [0, -1], "transition_levels": [{"charges": "0/-1", "above_valence_band_eV": 0.11, "below_conduction_band_eV": 1.56}], "formation_energy_with_fermi_level_at_valence_band_top_eV": {"+2": 2.58, "+1": 2.08, "0": 1.73, "-1": 1.84, "-2": 3.58}, "formation_energy_with_fermi_level_in_mid_gap_eV": 1.0, "growth_for_these_energies": {"favours_the_defect": "most", "chemical_potentials_from_elements_at_0_K_eV": {"Co": -0.19, "Ga": -0.57}, "in_equilibrium_with": ["solid CoAs₂ from the Materials Project", "solid GaAs from the Materials Project", "solid CoAl from the Materials Project", "solid AlAs from the Materials Project"]}, "unpaired_electrons": {"0": null, "-1": 3}}, "bader_charges": {"method": "Bader's partition of r²SCAN's density in our DFT code, on VASP's structures and spins, in units of e. They are usually much smaller than formal charges.", "by_the_cell's_charge": {"0": {"guest": 0.49, "atom_that_it_replaces": 0.77, "nearest_neighbours": [{"element": "As", "count": 4, "mean_charge": -1.02, "in_the_perfect_crystal": -1.1}]}, "−1": {"guest": 0.56, "atom_that_it_replaces": 0.77, "nearest_neighbours": [{"element": "As", "count": 4, "mean_charge": -1.12, "in_the_perfect_crystal": -1.1}]}}}, "second_code": {"method": "Our DFT code repeated the stable states in r²SCAN as single points on VASP's structures and spins, with its own PAW files and its own energies of the elements. It then searched each for a lower electronic state, with the spin free and the atoms held. The structures, the band edges, any change in a larger supercell and any hydrogen-like estimate are taken from the first calculation, so those aren't checked.", "levels_above_valence_band": {"(0/−1)": {"VASP_eV": 0.11, "dft_eV": 0.09, "difference_as_percent_of_the_gap": -1.0}}, "formation_energy_from_the_elements_in_mid_gap": {"VASP_eV": 1.4, "dft_eV": 1.39, "difference_as_percent": -0.7}, "search_by_charge": {"0": "It found no state more than 0.05 eV lower.", "−1": "It found no state more than 0.05 eV lower."}}}, "HSE06": {"method": {"name": "HSE06 supercell at one k-point, with the atoms relaxed from where r²SCAN left them after a search in PBEsol, and corrected for its size", "program": "Our DFT code, after the semilocal runs in VASP 6.6.1, with our own scripts for the search, the relaxations and the size correction", "known_error": "As it's run here, against 45 measured levels of 3d metals on a site (19 in Si or Ge), this method was 0.18 eV off on average, or 16% of the gap (101% at worst), where guessing mid-gap is 24% off. Any that it didn't find in the gap (7) count as at its edge. That missed our pass mark, since it often mistook the change from one guest to another. As it's run here, 30 levels of 3d metals were 0.18 eV from measured ones on average, or 21% of their mean depth. Any that it didn't find in the gap (5) count as at its edge. The tests of the method as it's run here weren't blind: the calculation, and our rules for which values count, were refined after results on those cases had been seen, though nothing was fitted to them."}, "values": {"host_band_gap_eV": 1.67, "stable_charges": [0, -1], "further_charges_may_be_stable": true, "transition_levels": [{"charges": "0/-1", "above_valence_band_eV": null, "below_conduction_band_eV": null}]}}, "DD-RSH-CAM": {"method": {"name": "DD-RSH-CAM supercell at one k-point, with the atoms relaxed from where r²SCAN left them after a search in PBEsol, and corrected for its size", "program": "Our DFT code, after the semilocal runs in VASP 6.6.1, with our own scripts for the search, the relaxations and the size correction", "known_error": "As it's run here, against 42 measured levels of 3d metals on a site (19 in Si or Ge), this method was 0.23 eV off on average, or 19% of the gap (89% at worst), where guessing mid-gap is 24% off. Any that it didn't find in the gap (7) count as at its edge. That missed our pass mark, since it often mistook the change from one guest to another. It gave no value for 3 more. As it's run here, 27 levels of 3d metals were 0.44 eV from measured ones on average, or 51% of their mean depth. We count that as a miss. Any that it didn't find in the gap (7) count as at its edge. It gave no value for 3 more, which may be the harder ones. The tests of the method as it's run here weren't blind: the calculation, and our rules for which values count, were refined after results on those cases had been seen, though nothing was fitted to them."}, "values": {"host_band_gap_eV": 1.89, "stable_charges": [0, -1], "further_charges_may_be_stable": true, "transition_levels": [{"charges": "0/-1", "above_valence_band_eV": null, "below_conduction_band_eV": null}]}}}, "agreement": "The functionals r²SCAN, HSE06 and DD-RSH-CAM agree that this defect can turn negative (an acceptor level), and that it is stable at a charge of 0 and −1. A level counts here however deep it is, and needn't dope the crystal. Further charges may be stable in HSE06 and DD-RSH-CAM. No level has a value in two of them. Levels that aren't settled in HSE06 and DD-RSH-CAM are left out of this comparison, and may differ more. These results aren't independent: the hybrids start from r²SCAN's structures and spins, or from each other's, and try no other charge, and r²SCAN takes HSE06's band edges.", "formation_energy_from_the_elements_in_mid_gap": {"about": "The guest comes from its element at 0 K, and any atom that it replaces returns to its own, so no compound limits their chemical potentials. The Fermi level is in the middle of HSE06's gap, and each method has its own lowest charge there. The elements have r²SCAN's structures and magnetic orders in each method, but for weak moments and moves worth under 0.05 eV, and any change that r²SCAN found in a larger supercell is added in each. Unless it's noted otherwise, the r²SCAN and rev-vdW-DF2 values are VASP's, shifted by our DFT code's difference from it on single points in r²SCAN. The HSE06 value comes from the same code and supercells as its levels, with no dispersion forces. The rev-vdW-DF2 value comes from single points in VASP on r²SCAN's structures and spins, at each charge within 0.5 eV of the lowest in r²SCAN. HSE06's and rev-vdW-DF2's formation energies haven't been checked against measurements.", "r²SCAN": {"program": "VASP, shifted towards our DFT code", "charge": -1, "energy_eV": 1.39}, "HSE06": {"no_value": "It isn't settled in this method."}, "rev-vdW-DF2": {"program": "VASP, shifted towards our DFT code", "charge": -1, "energy_eV": 1.7}, "agreement": {"on_the_sign": "they agree", "spread_eV": 0.31, "spread_as_percent_of_the_mean_size": 20}}, "explaining_quantities": {"about": "These are for the first supercell, and the charges that came out stable, except those whose energy is only an estimate. Each functional relaxes from the last one's structure, and stops once it's predicted to gain under 8 meV more (16 in r²SCAN, after its first step), so distances may be a few hundredths of an Å off its own minimum, or still the last one's. One k-point can split bonds that should be equal, by as much as 6% for a soft centre in a narrow gap, and so a splitting of that size doesn't show a real distortion. A guest's move off its site may be false too. Orbitals are Kohn–Sham ones at the supercell's one k-point, which misses the band edges, and count from that functional's own valence-band top with no correction for the cell's charge, so they aren't transition levels. The nearest atoms needn't all be bonded.", "host_band_edges_on_r²SCAN's_structure_with_the_mean_potentials_aligned": {"r²SCAN": {"valence_band_top_eV": 0.0, "conduction_band_bottom_eV": 1.28}, "HSE06": {"valence_band_top_eV": -0.18, "conduction_band_bottom_eV": 1.49}}, "host_static_permittivity_in_r²SCAN_principal_values": [12.6, 12.6, 12.6], "r²SCAN": {"moments_and_shares": "within VASP's atomic spheres", "nearest_atoms_of_the_replaced_atom_Å": {"As": [2.46, 2.46, 2.46, 2.46]}, "by_charge": {"0": {"is_settled": false, "nearest_atoms_Å": {"As": [2.35, 2.35, 2.35, 2.35]}, "guest_off_its_site_Å": 0.0, "largest_move_of_a_host_atom_Å": 0.13, "the_cell's_moment_μB": 2, "moment_on_the_guest_μB": 1.84, "highest_filled_orbital": {"eV": -0.27, "percent_on_the_guest": 21}, "lowest_empty_orbital": {"eV": -0.03, "percent_on_the_guest": 31}}, "-1": {"nearest_atoms_Å": {"As": [2.38, 2.38, 2.38, 2.38]}, "guest_off_its_site_Å": 0.0, "largest_move_of_a_host_atom_Å": 0.08, "the_cell's_moment_μB": 3, "moment_on_the_guest_μB": 2.24, "highest_filled_orbital": {"eV": -0.2, "percent_on_the_guest": 22}, "lowest_empty_orbital": {"eV": 1.4, "percent_on_the_guest": 73}}}}, "HSE06": {"moments_and_shares": "Hirshfeld's and Voronoi's, in our DFT code", "nearest_atoms_of_the_replaced_atom_Å": {"As": [2.46, 2.46, 2.46, 2.46]}, "by_charge": {"-1": {"is_settled": false, "nearest_atoms_Å": {"As": [2.42, 2.42, 2.42, 2.42]}, "guest_off_its_site_Å": 0.0, "largest_move_of_a_host_atom_Å": 0.04, "the_cell's_moment_μB": 3, "moment_on_the_guest_μB": 2.53, "highest_filled_orbital": {"eV": -0.38, "percent_on_the_guest": 8}, "lowest_empty_orbital": {"eV": 2.23, "percent_on_the_guest": 29}}}}, "DD-RSH-CAM": {"moments_and_shares": "Hirshfeld's and Voronoi's, in our DFT code", "nearest_atoms_of_the_replaced_atom_Å": {"As": [2.46, 2.46, 2.46, 2.46]}, "by_charge": {"-1": {"is_settled": false, "nearest_atoms_Å": {"As": [2.47, 2.47, 2.47, 2.47]}, "guest_off_its_site_Å": 0.0, "largest_move_of_a_host_atom_Å": 0.04, "the_cell's_moment_μB": 3, "moment_on_the_guest_μB": 2.8, "highest_filled_orbital": {"eV": -0.42, "percent_on_the_guest": 6}, "lowest_empty_orbital": {"eV": 2.37, "percent_on_the_guest": 2}}}}}, "structure": {"host": {"relaxed_in": "r²SCAN", "relaxed_by": "our DFT code", "cell": {"a": 5.671}, "sites": [["Ga", "3c", 0, 0.5, 0.5], ["Al", "1a", 0, 0, 0], ["As", "4e", 0.2498, 0.2498, 0.2498]], "starting_structure": "an ordered model of a disordered alloy, made by putting other elements into a structure from the Materials Project or the Crystallography Open Database and relaxing it with the learned potential PET-OMat"}, "defect_in_r²SCAN": {"supercell_vectors_Å": [[-5.671, -5.671, 5.671], [-5.671, 5.671, 5.671], [-5.671, 0.0, -11.342]], "the_16_nearest_atoms_from_the_guest_by_charge_Å": {"0, not settled": [["As", 1.39, -1.29, -1.39], ["As", 1.38, 1.3, 1.39], ["As", -1.39, 1.3, -1.39], ["As", -1.39, -1.29, 1.39], ["Al", 0.01, -2.78, 2.81], ["Ga", -2.81, -2.78, -0.01], ["Ga", 2.81, 2.78, -0.01], ["Ga", 2.81, -2.78, 0.0], ["Ga", -2.81, 2.78, 0.0], ["Al", 0.0, -2.78, -2.81], ["Al", 0.0, 2.78, -2.82], ["Al", 0.0, 2.78, 2.82], ["Ga", 2.86, 0.0, 2.85], ["Ga", -2.86, 0.0, -2.86], ["Ga", -2.87, -0.01, 2.86], ["Ga", 2.87, -0.01, -2.87]], "-1": [["As", 1.37, 1.38, 1.38], ["As", -1.37, 1.38, -1.38], ["As", 1.37, -1.38, -1.37], ["As", -1.37, -1.38, 1.37], ["Ga", -2.81, 2.82, -0.02], ["Ga", 2.81, 2.82, 0.02], ["Ga", 2.82, 0.02, 2.81], ["Ga", -2.81, -0.03, 2.82], ["Ga", -2.81, 0.02, -2.82], ["Ga", 2.82, -0.03, -2.82], ["Al", 0.02, 2.82, 2.82], ["Al", -0.01, 2.82, -2.82], ["Ga", -2.82, -2.82, 0.03], ["Ga", 2.82, -2.82, -0.03], ["Al", 0.02, -2.82, -2.82], ["Al", -0.02, -2.82, 2.82]]}}}, "notes": {"on all the methods": ["Charges from +2 to −4 were calculated, in a supercell of 48 atoms whose images lie 9.8 Å apart. There, at one mean-value k-point, away from Γ, VASP relaxed 52 defect structures with PBEsol, and then, with r²SCAN, the best at each charge that the defect held. A relaxation stops, often at its first step in the second functional, once it is predicted to gain under 4 meV more in the first or 8 meV in the second (16 after its first step), and that gain is counted. One that runs out of steps may have up to 50 meV left. The size correction (after Kumagai and Oba) uses a static permittivity of 12.6. Of the structures in PBEsol, 16 began from random distortions, at charges of +1, 0, −1 and −2. Where PBEsol left other forms near the best there, the lowest few were relaxed in r²SCAN too. That stage found no clearly lower state that is counted.", "With r²SCAN, VASP also ran the states that are stable or nearly so in a larger supercell, of 96 atoms whose images lie 13.9 Å apart, but at a charge of 0, a carrier that was held in the first cell didn't stay localised there by our test, which can be too strict. So they all keep the first cell's energies, of which that state's is less sure than usual.", "An electron that might trap itself beside it wasn't sought.", "Only the nearest neighbours are listed, so longer bonds may be left out.", "Every value leaves out spin–orbit coupling, which in r²SCAN narrows the host's gap by 0.10 eV (8%).", "The host was relaxed with its symmetry kept. On a coarser k-mesh that both codes took, VASP's gap with the supercell's PAW files differs from our DFT code's in HSE06 by −0.017 eV (−1.0%), and in DD-RSH-CAM by −0.084 eV (−4.5%). The conduction-band bottom is set by our DFT code's gap, so depths below it from VASP's cells would change by as much against VASP's own.", "DD-RSH-CAM's share of exact exchange comes from the electronic permittivity in r²SCAN, and wasn't made self-consistent. Fitted to the screening in the random-phase approximation on r²SCAN's bands, its inverse range is 1.20 Å⁻¹.", "The search can still miss a lower structure. In 91 settled defects of a random sample, twelve further random starting structures at each charge that they held lowered the least energy at some Fermi level by over 0.1 eV in 11, in r²SCAN's first supercell. The median of those falls was 0.4 eV (17% of the gap), and the largest 1.9 eV. Counting unstable charges too, 27 of 424 states fell by over 0.1 eV. This record's values include no such further random structures.", "These energies are the first supercell's alone, at one k-point. ", "To scale any error here, 0.1 eV is 6% of this crystal's gap in HSE06. The tests and other runs of ours that the methods' notes cite mostly used earlier builds of the programs."], "on r²SCAN": ["Aligned by the mean electrostatic potential, HSE06's valence-band top lies 0.18 eV below r²SCAN's, and its conduction-band bottom 0.21 eV above r²SCAN's, whose gap is 1.28 eV with the supercell's settings. Unless it is said below, a deep level stays put while those edges move, so its depth changes by that edge's shift.", "Where one more hole or electron leaves the structure and the other spins much as they were, the number of such carriers that are taken to move with their band edge grows by at most one, and beyond the stable charges it doesn't fall. ", "No positive state was found to be stable in the gap (though the crossing (+1/0) lies only 0.35 eV inside the valence band).", "At a charge of 0, with two unpaired electrons and 91% of the atoms' spin on one Co, it has 4 As at 2.35 Å, where Ga had 4 As at 2.46 Å. At a charge of −1, with three unpaired electrons and 88% of the atoms' spin on one Co, it has 4 As at 2.38 Å, where Ga had 4 As at 2.46 Å.", "These energies put the crystal 3 meV per atom above its competing phases of other formulas, which is within the functional's error, so it is taken as level with them, which narrows the chemical potentials' range or fixes them.", "Where Co has a partly filled d or f shell, its levels are less sure, since r²SCAN misplaces such a shell. The spin isn't settled, since with four unpaired electrons the charge of 0 lies only about 0.12 eV higher than with two.", "With the Fermi level at the valence-band top, the formation energy is 6.44 eV at a charge of −3 and 9.42 eV at −4. By these runs those charges are never stable, and in a larger cell the defect may not keep them.", "At a charge of +2 and +1, where it isn't stable, the last carriers may be the band's own, which only so small a cell holds near the defect.", "The chemical potentials rest on energies at 0 K in r²SCAN, by our DFT code, of the elements, the host and any competing phases, each relaxed within its symmetry and searched for lower magnetic states in small cells. Those phases were picked from lists of known and predicted crystals by earlier calculations and learned potentials' estimates, so one may have been missed. Unmeasured cells that seem to be only the host with a little of the guest weren't counted."], "on HSE06": ["Our DFT code then relaxed the perfect cell and ten of the defect's structures in HSE06, on the same lattice. The perfect cell's atoms hardly moved. The valence-band top and the gap of 1.67 eV are HSE06's by our DFT code for the crystal's own cell, whose atoms were relaxed likewise, but on a k-mesh and with its symmetry kept. That hardly changed the gap.", "At each structure's end our DFT code searched for a lower electronic state, with the net spin free. The atoms were held in that search, so it can miss a state that is lower only once they have moved. At a charge of +2 the state that counts is that search's, with opposed moments and no net spin, and lies 0.62 eV below the state with no net spin from which the search began, which is part of its gain on relaxing. At a charge of −4 it found a state 0.41 eV lower, with a net moment of 0.0 μB, which isn't counted, since a carrier is in a band or a wide orbital there, which gains too much by exchange with itself in so small a cell.", "As the Fermi level rises through the gap, the defect's charge goes from 0 to −1. (0/−1) isn't settled: at a charge of 0, a further hole may well be held like the one before it, but this method can't show by how much. It isn't known whether the defect can turn positive.", "Counting from the valence-band top, the study from r²SCAN's energies, in the same gap, has (0/−1) at 0.11 eV.", "At a charge of −1, with three unpaired electrons and 84% of the atoms' spin on one Co, it has 4 As at 2.42 Å, where Ga had 4 As at 2.46 Å.", "In HSE06 some of the charge is in a band at a charge of −3, so that state is left out.", "The defect's own relaxation in HSE06 gained 0.62 eV at +2, 0.17 eV at +1, 0.09 eV at 0, 0.05 eV at −1, 0.04 eV at −2 and 0.01 eV at −4.", "Where Co has a partly filled d or f shell, its levels are less sure, since its starting structures and spins come from semilocal functionals, and a hybrid too can misplace such a shell.", "These further numbers aren't settled. By HSE06's own states, at +2, +1, 0, −1, −2, −3 and −4, (0/−1) lies 0.13 eV inside the valence band."], "on DD-RSH-CAM": ["Our DFT code then relaxed the perfect cell and eleven of the defect's structures in DD-RSH-CAM, on the same lattice. The perfect cell's atoms moved by up to 0.01 Å, which gained 0.01 eV, and the defect's structures were given the same moves beforehand. The valence-band top and the gap of 1.89 eV are DD-RSH-CAM's by our DFT code for the crystal's own cell, whose atoms were relaxed likewise, but on a k-mesh and with its symmetry kept. That widened the gap by 0.01 eV. DD-RSH-CAM's share of exact exchange falls from 100% at short range to 9% at long range, which is the inverse of the crystal's electronic permittivity, and is half way between at 0.4 Å.", "At each structure's end our DFT code searched for a lower electronic state, with the net spin free. The atoms were held in that search, so it can miss a state that is lower only once they have moved. At a charge of +2 the state that counts is that search's, with opposed moments and no net spin, and lies 3.14 eV below the state with no net spin from which the search began, which is part of its gain on relaxing. At a charge of −2 it found a state 0.30 eV lower, with a net moment of 2.0 μB, which isn't counted, since a carrier is in a band or a wide orbital there, which gains too much by exchange with itself in so small a cell.", "As the Fermi level rises through the gap, the defect's charge goes from 0 to −1. (0/−1) isn't settled: at a charge of 0, a further hole may well be held like the one before it, but this method can't show by how much. It isn't known whether the defect can turn positive.", "Counting from the valence-band top, the study from r²SCAN's energies, in HSE06's gap of 1.7 eV, has (0/−1) at 0.11 eV. That puts (0/−1) 1.56 eV below HSE06's conduction-band bottom.", "At a charge of −1, with three unpaired electrons and 93% of the atoms' spin on one Co, it has 4 As at 2.47 Å, where Ga had 4 As at 2.46 Å.", "In DD-RSH-CAM some of the charge is in a band at a charge of −3 and −4, so those are left out.", "The defect's own relaxation in DD-RSH-CAM gained 3.28 eV at +2, 0.55 eV at +1, 0.34 eV at 0, 0.16 eV at −1 and 0.09 eV at −2.", "Where Co has a partly filled d or f shell, its levels are less sure, since its starting structures and spins come from semilocal functionals, and a hybrid too can misplace such a shell.", "These further numbers aren't settled. By DD-RSH-CAM's own states, at +2, +1, 0, −1, −2, −3 and −4, (0/−1) lies 0.14 eV inside the valence band. The energy of so spread a hole depends on the cell. At its one k-point, the perfect crystal's highest filled level lies 0.66 eV below the valence-band top, and the hole gains up to 0.17 eV by exchange with itself."]}, "run_times": ["HSE06 single point, with a search for lower states, in our DFT code (48 atoms): 221 s on 8 vCPUs (AMD EPYC).", "HSE06 relaxation, with a search for lower states, in our DFT code, 11 runs (48 atoms): 96 to 2,108 s each on 8 vCPUs (AMD EPYC, Intel Xeon).", "HSE06 band edges of the host in our DFT code, 2 runs (8 atoms): 16 to 22 s each on 16 vCPUs (AMD EPYC, Intel Xeon).", "HSE06 relaxation of the host's own cell in our DFT code (8 atoms): 14 s on 8 vCPUs (AMD EPYC).", "DD-RSH-CAM single point, with a search for lower states, in our DFT code (48 atoms): 241 s on 8 vCPUs (AMD EPYC).", "DD-RSH-CAM relaxation, with a search for lower states, in our DFT code, 12 runs (48 atoms): 134 to 10,579 s each on 8 vCPUs (AMD EPYC, Intel Xeon).", "DD-RSH-CAM band edges of the host in our DFT code, 2 runs (8 atoms): 21 to 25 s each on 16 vCPUs (AMD EPYC, Intel Xeon).", "DD-RSH-CAM relaxation of the host's own cell in our DFT code (8 atoms): 29 s on 8 vCPUs (Intel Xeon).", "HSE06 single point of a reference in our DFT code, 2 runs (2 to 4 atoms): 28 to 239 s each on 8 vCPUs (AMD EPYC).", "r²SCAN single point, with a search for lower states, in our DFT code, 3 runs (48 atoms): 50 to 136 s each on 8 vCPUs (AMD EPYC).", "r²SCAN single point of a reference in our DFT code, 2 runs (2 to 4 atoms): 4 to 28 s each on 8 vCPUs (AMD EPYC)."]}